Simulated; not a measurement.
{"formula": "Ag14AuTe", "space_group": "Amm2", "property": "electric field gradients and quadrupole couplings", "method": {"name": "r²SCAN", "program": "dft", "known_error": "These runs use's own PAW data, which differ from the ground state's."}, "notes": ["The gradients are for atoms at rest. Vzz is the tensor's principal value of largest size. A coupling is the size of eQVzz/h, for the isotope's tabulated quadrupole moment Q (Stone, IAEA, INDC(NDS)-0833, 2021). A site's number counts its element's sites in the structure's order.", "Spin–orbit coupling is left out, which can move the gradients at and beside Au and Te. In our tests it moved some heavy elements' by next to nothing, and Bi's in Bi₂Se₃ by over half."], "caution": "Some of these results are doubtful; see the notes after them.", "values": {"sites": {"Ag1": {"Vzz_1e21_V_per_m2": -1.56, "asymmetry": 0.06}, "Ag2": {"Vzz_1e21_V_per_m2": -1.09, "asymmetry": 0.59}, "Ag3": {"Vzz_1e21_V_per_m2": -1.41, "asymmetry": 0.2}, "Ag4": {"Vzz_1e21_V_per_m2": -1.84, "asymmetry": 0.24}, "Ag5": {"Vzz_1e21_V_per_m2": -0.72, "asymmetry": 0.9}, "Ag6": {"Vzz_1e21_V_per_m2": -4.14, "asymmetry": 0.03}, "Ag7": {"Vzz_1e21_V_per_m2": -1.79, "asymmetry": 0.45}, "Au": {"Vzz_1e21_V_per_m2": -7.87, "asymmetry": 0.51, "Vzz_axis": "along c", "isotope": "197Au", "quadrupole_coupling_size_MHz": 104, "highest_NQR_line_MHz": 54.3}, "Te": {"Vzz_1e21_V_per_m2": 13.5, "asymmetry": 0.34}}}, "structure": {"cell": {"a": 9.608, "b": 5.892, "c": 10.167}, "sites": [["Ag", "2a", 0, 0, 0], ["Ag", "2a", 0, 0, 0.5004], ["Ag", "4c", 0.2413, 0, 0.1645], ["Ag", "4c", 0.2479, 0, 0.6671], ["Ag", "4d", 0, 0.2491, 0.75], ["Ag", "4e", 0.5, 0.2487, 0.0804], ["Ag", "8f", 0.2421, 0.2457, 0.9186], ["Au", "2b", 0.5, 0, 0.83], ["Te", "2b", 0.5, 0, 0.3304]], "relaxed_in": "r²SCAN", "starting_structure": "a calculated one from the Alexandria database"}, "ground_state": {"method": "r²SCAN", "program": "dft", "energy_above_hull_meV_per_atom": 63, "magnetic_order": "none"}, "notes_on_the_results": {"notes": ["At Au, a coarser mesh of k-points changes the gradient by 13%.", "By Löwdin's projections in the DFT code, Au's d orbitals hold 9.78 electrons, and dxy + dx²−y² − (dxz + dyz)/2 − dz² is −0.01, with z along the axis of Vzz. These counts move charge from anions to cations, so they compare only between sites with like neighbours, and to about 0.03 electron. A positive imbalance makes Vzz more positive, but uneven p orbitals, which aren't counted, often outweigh it.", "The gradient at Au is less sure than the known error says. Those of linear gold(I) were 11 to 38% too small, and those of square-planar gold(III) up to 1.9 mm/s off, most of all where the measured one is near zero.", "At Ag1, Ag2, Ag3, Ag4, Ag5, Ag6, Ag7 and Te, a coarser mesh of k-points may change the gradient by up to a quarter, or by 0.04 × 10²¹ V/m² where it is small.", "Where the asymmetry is near 1, Vzz's sign and axis say little."]}, "run_times": {"this_property": ["r²SCAN single point with electric field gradients (16 atoms, 640 k-points): 3.4 min on 4 vCPUs (Intel Xeon).", "r²SCAN single point with electric field gradients on a coarser k-mesh as a check (16 atoms, 375 k-points): 3.3 min on 4 vCPUs (Intel Xeon).", "r²SCAN single point (16 atoms, 864 k-points): 92 s on 16 vCPUs (Intel Xeon).", "Together these used 52 vCPU-minutes."]}}